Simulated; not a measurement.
{"formula": "MgRuF6", "space_group": "R-3", "property": "phonon spectrum", "method": {"name": "harmonic phonons by finite displacements in r²SCAN", "program": "The DFT code for the forces and phonopy 4.13 for the dynamical matrices, with our own scripts for the force constants, their interpolation and the sums", "known_error": "In our tests of r²SCAN on magnetic insulators, mostly with a U, the highest optical frequency at Γ, without any longitudinal shift, was typically 1% from the measured one and at worst 35% (17 crystals), and the entropy, which lacks the spins' part, up to 22% too low (4). Those tests had phonopy's usual interpolation, and not this one, which hasn't been tested against measurement. It's least sure for the softest sound waves, which it can make too stiff or too soft, and so for the displacements, above all in layers, chains or molecules."}, "notes": ["The force constants are from frozen waves at 8 distinct wavevectors, on a superlattice that is at least 10 Å across.", "Its magnetic state has less symmetry than its space group, as has any distortion that comes with it, which can split modes, and where it makes two kinds of one named point, the softer is listed.", "The LO–TO splitting is from Born charges and ε∞ found by perturbation theory with PBEsol+U, on the crystal as relaxed in PBEsol+U, with a U of 3.5 eV on Ru, so the longitudinal modes and the highest frequency are less sure than the rest.", "The optical frequencies at Γ are without the shift of the longitudinal modes.", "The sums over the modes are given whether or not the crystal survives to each temperature, and leave out anharmonicity, thermal expansion and the spins' part.", "An instability between the calculated wavevectors could be missed, as could a weak one to a uniform strain.", "The Debye temperature is that of a Debye spectrum with the same mean frequency, and can lie far from the usual one, which rests on the sound waves.", "Wavevectors q are in the reciprocal axes of the conventional cell.", "The remaining notes are on the crystal's structure and ground state.", "r²SCAN can choose the wrong magnetic order, or give one to a crystal that really has none."], "caution": "The crystal's structure or ground state is in some doubt; see the notes after the results.", "structure": {"cell": {"a": 5.036, "c": 13.68}, "sites": [["Mg", "3a", 0, 0, 0], ["Ru", "3b", 0, 0, 0.5], ["F", "18f", 0.0075, 0.378, 0.2493]], "relaxed_in": "r²SCAN", "starting_structure": "a calculated one, made by putting other elements into a structure from the Materials Project or the Crystallography Open Database and relaxing it with the learned potential PET-OMat"}, "values": {"has_imaginary_modes": false, "highest_frequency_cm-1": 692, "optical_frequencies_at_gamma_cm-1": [121, 128, 191, 203, 204, 234, 254, 256, 258, 269, 269, 275, 311, 376, 381, 408, 552, 567, 570, 583, 646], "highest_longitudinal_frequency_at_gamma_cm-1": 692, "frequencies_at_zone_boundary_cm-1": {"q = (0, 1/2, 1)": [74, 80, 119, 132, 147, 176, 189, 206, 218, 218, 240, 242, 266, 268, 281, 389, 394, 419, 454, 576, 579, 581, 615, 629], "q = (1/2, 0, 1/2)": [88, 105, 108, 113, 131, 145, 184, 201, 217, 242, 242, 269, 272, 309, 337, 340, 361, 391, 395, 557, 565, 579, 652, 661], "q = (0, 0, 3/2)": [100, 106, 109, 110, 145, 161, 197, 212, 213, 224, 231, 253, 301, 310, 312, 328, 349, 370, 401, 553, 554, 576, 654, 684]}, "dispersion_cm-1": {"(ζ, 0, 0)": {"ζ = 0": [0, 0, 0, 121, 128, 192, 204, 210, 235, 254, 256, 258, 269, 275, 283, 311, 378, 407, 411, 552, 570, 580, 646, 679], "ζ = 3/8*": [75, 79, 113, 118, 126, 162, 199, 203, 216, 236, 253, 260, 268, 294, 307, 352, 387, 397, 399, 556, 567, 581, 648, 659], "ζ = 3/4*": [68, 103, 116, 120, 135, 165, 192, 199, 216, 221, 244, 258, 274, 302, 325, 350, 381, 381, 389, 555, 570, 586, 645, 657], "ζ = 9/8*": [73, 84, 112, 125, 127, 177, 203, 206, 220, 234, 236, 255, 285, 291, 302, 350, 360, 380, 412, 555, 559, 574, 649, 679], "ζ = 3/2": [74, 80, 119, 132, 147, 176, 189, 206, 218, 218, 240, 242, 266, 268, 281, 389, 394, 419, 454, 576, 579, 581, 615, 629]}, "(ζ, ζ, 0)": {"ζ = 0": [0, 0, 0, 121, 128, 191, 204, 213, 235, 254, 258, 258, 269, 275, 284, 311, 377, 399, 420, 552, 568, 582, 646, 678], "ζ = 1/6*": [44, 81, 84, 117, 130, 173, 195, 206, 225, 241, 252, 259, 265, 284, 312, 352, 365, 385, 423, 552, 570, 574, 648, 669], "ζ = 1/4*": [67, 102, 111, 114, 131, 150, 192, 199, 227, 238, 250, 260, 268, 282, 315, 343, 371, 384, 428, 555, 567, 580, 645, 659], "ζ = 1/3*": [86, 94, 109, 128, 132, 152, 192, 199, 216, 242, 246, 254, 269, 276, 295, 346, 361, 387, 430, 562, 574, 586, 634, 647], "ζ = 1/2": [74, 83, 117, 120, 142, 171, 196, 207, 215, 228, 239, 243, 259, 265, 269, 300, 384, 391, 430, 583, 589, 598, 601, 635]}, "(0, 0, ζ)": {"ζ = 0": [0, 0, 0, 121, 128, 191, 204, 204, 239, 254, 258, 263, 269, 275, 284, 311, 379, 392, 425, 552, 570, 571, 646, 692], "ζ = 3/8*": [31, 32, 44, 122, 127, 192, 200, 204, 239, 246, 253, 263, 275, 278, 289, 316, 375, 388, 422, 553, 567, 571, 647, 691], "ζ = 3/4*": [61, 62, 85, 123, 125, 189, 197, 203, 229, 240, 242, 258, 284, 288, 303, 324, 365, 380, 414, 554, 561, 572, 650, 688], "ζ = 9/8*": [86, 88, 117, 119, 123, 175, 200, 203, 221, 229, 234, 254, 296, 297, 319, 324, 354, 372, 405, 554, 556, 574, 653, 685], "ζ = 3/2": [100, 106, 109, 110, 145, 161, 197, 212, 213, 224, 231, 253, 301, 310, 312, 328, 349, 370, 401, 553, 554, 576, 654, 684]}}, "density_of_states": {"bin_width_cm-1": 40, "percent_of_modes": [0, 3, 9, 9, 6, 14, 13, 7, 3, 9, 4, 0, 0, 3, 9, 2, 6, 0]}, "mean_frequency_cm-1": 310, "mean_frequency_by_element_cm-1": {"Mg": 327, "Ru": 279, "F": 312}, "debye_temperature_of_the_mean_frequency_K": 595, "widest_gap_cm-1": 90, "branch_groups": [{"branches": 19, "range_cm-1": [0, 460], "kinetic_energy_percent": {"F": 73, "Mg": 15, "Ru": 12}}, {"branches": 5, "range_cm-1": [550, 692], "kinetic_energy_percent": {"F": 83, "Ru": 16}}], "zero_point_energy_meV_per_atom": 57.7, "vibrational_free_energy_meV_per_atom": {"50 K": 57, "100 K": 56, "200 K": 45, "298 K": 26, "600 K": -69, "1000 K": -252}, "vibrational_entropy_J_per_K_mol_atoms": {"50 K": 1.4, "100 K": 5.6, "200 K": 14.6, "298 K": 22.0, "600 K": 37.5, "1000 K": 49.8}, "isochoric_heat_capacity_J_per_K_mol_atoms": {"50 K": 3.3, "100 K": 9.2, "200 K": 16.7, "298 K": 20.2, "600 K": 23.5, "1000 K": 24.4}, "isochoric_specific_heat_at_298_K_J_per_g_K": 0.676, "mean_on_site_force_constant_N_per_m": {"Mg": 171, "Ru": 722, "F": 145}, "rms_displacement_along_one_axis_at_298_K_Å": {"Mg": 0.091, "Ru": 0.078, "F": 0.114}, "rms_displacement_along_one_axis_at_0_K_Å": {"Mg": 0.052, "Ru": 0.034, "F": 0.064}, "rms_displacement_by_axis_at_298_K_Å": {"Mg": {"c": 0.088, "perpendicular to c": 0.093}, "Ru": {"c": 0.075, "perpendicular to c": 0.08}, "F": {"c": 0.116, "perpendicular to c": 0.113}}}, "ground_state": {"method": "r²SCAN", "program": "dft", "energy_above_hull_meV_per_atom": 0, "magnetic_order": "antiferromagnetic", "kind_of_order_is_decided_in_this_method": false}, "notes_on_the_results": {"notes": ["For the interpolation, each force constant, apart from the dipoles' part, which is summed by Ewald's method, is shared among its pair's periodic images, with weights that fall as the seventh power of their distance, and the shares are then adjusted to meet Born and Huang's conditions of rotational invariance and zero stress. That leaves the modes at the superlattice's own wavevectors as they were calculated.", "The zone's boundary is listed only where a wave doubles the cell. The softest mode there has 49% of its kinetic energy on Ru, 41% on F and 10% on Mg.", "The forces are those of its calculated antiferromagnetic order at 0 K.", "The dispersion's lines are in the reciprocal axes of the conventional cell, and run from Γ up to the wave that doubles the primitive cell. A point with * is interpolated, which is least sure for the lowest branches, and can make a real mode imaginary, or an imaginary one real. At ζ = 0 the longitudinal modes have their shift for that direction. The moments make some equivalent directions unlike. Each line is only one of those, and its indices don't say which.", "The remaining notes are on the crystal's structure and ground state.", "The magnetic order is undecided, since the lowest states are too close to rank with confidence.", "A distortion to a lower symmetry strains the crystal by up to 1.0% and shifts atoms by up to 0.03 Å, which is averaged out in the structure that is given.", "Without a U, the gap in r²SCAN of a compound with moments on an open d shell can be several times too narrow.", "The ground state leaves out spin–orbit coupling, which is strong on Ru, and can change or remove the moments, and with them the order and any gap."]}, "run_times": {"this_property": ["r²SCAN single point, 124 runs (spin-polarised): from 18 s (16 atoms, 256 k-points) to 81 s (32 atoms, 128 k-points) on 16 vCPUs (AMD EPYC), summing to 1.9 h.", "PBEsol+U single point, 4 runs (16 atoms, spin-polarised): from 8 s (24 k-points, light settings) to 16 s (60 k-points) on 4 vCPUs (AMD EPYC), summing to 45 s.", "PBEsol+U single point (16 atoms, 210 k-points, spin-polarised): 19 s on 16 vCPUs (AMD EPYC).", "PBEsol+U search for the lowest filling of the orbitals, 2 runs (16 atoms, 18 k-points, spin-polarised, light settings): 7 to 40 s each on 4 vCPUs (AMD EPYC).", "PBEsol+U relaxation (16 atoms, 60 k-points, spin-polarised, 8 steps): 16 s on 16 vCPUs (AMD EPYC).", "PBEsol+U single point with band energies, 2 runs (16 atoms, 210 k-points, spin-polarised): 17 s (bands at 29 k-points) and 25 s (bands at 133 k-points) on 16 vCPUs (AMD EPYC).", "PBEsol+U DFPT permittivity and Born charges with their ground state (16 atoms, 80 k-points, further k-points of its own for the field's response, spin-polarised): 86 s on 16 vCPUs (AMD EPYC).", "phonopy, phonon spectrum and thermal properties from given force constants (8 atoms): 4 s on 4 vCPUs (AMD EPYC).", "phonopy, phonon spectrum and thermal properties from given force constants (8 atoms): 30 s on 1 vCPU (Intel Xeon).", "phonopy, phonon density of states from given force constants (8 atoms): 13 s on 1 vCPU (Intel Xeon).", "phonopy, phonon dispersion from given force constants (8 atoms): 1 s on 1 vCPU (Intel Xeon).", "Together these used 31 vCPU-hours."]}}